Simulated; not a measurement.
{"formula": "RbK2TlI4", "space_group": "P2/m", "property": "effective masses", "method": {"name": "r²SCAN+rVV10 without spin–orbit coupling or phonons, as the bare bands' conductivity masses, averaged over each edge's carriers at 300 K", "program": "The DFT code and BoltzTraP2 26.3.1"}, "notes": ["A carrier's mass is the harmonic mean over directions.", "The distance to the next band is the least at one k-point, among the states within 0.1 eV of the edge.", "Spin–orbit coupling on its heavy atoms can change the masses markedly.", "Coordinates of k are in the reciprocal axes of the conventional cell.", "The remaining notes are on the crystal's structure and ground state.", "Without spin–orbit coupling, the gap in r²SCAN+rVV10 of a halide of Tl or Pb is typically about 10% too narrow.", "With spin–orbit coupling a gap in r²SCAN+rVV10 is usually too narrow, so it needn't be nearer the real one than the gap without."], "caution": "Some of these results are doubtful; see the notes after them.", "values": {"electron_mass_mₑ": 0.59, "electron_masses_by_direction_mₑ": {"along b": 0.35, "at 6° from the normal to the ab plane": 0.61, "at 6° from a": 1.8}, "electron_density_of_states_mass_mₑ": 0.76, "effective_density_of_conduction_states_at_300_K_per_cm3": 1.7e+19, "conduction_bottom_at": "zone-boundary point k = (0.5, 0, 0)", "distance_to_the_next_conduction_band_eV": 0.6, "hole_mass_mₑ": 3.1, "hole_masses_by_direction_mₑ": {"at 14° from the normal to the ab plane": 1.7, "along b": 4.4, "at 14° from a": 6.4}, "hole_density_of_states_mass_mₑ": 5.3, "effective_density_of_valence_states_at_300_K_per_cm3": 3e+20, "valence_top_at": "zone-boundary point k = (0, 0, 0.5)", "distance_to_the_next_valence_band_eV": 0.42}, "structure": {"cell": {"a": 8.643, "b": 4.989, "c": 8.683, "beta": 109.35}, "sites": [["Rb", "1a", 0, 0, 0], ["K", "1f", 0, 0.5, 0.5], ["K", "1g", 0.5, 0, 0.5], ["Tl", "1e", 0.5, 0.5, 0], ["I", "2m", 0.2539, 0, 0.7457], ["I", "2n", 0.2584, 0.5, 0.2582]], "relaxed_in": "r²SCAN+rVV10", "starting_structure": "a calculated one from the Alexandria database"}, "ground_state": {"method": "r²SCAN+rVV10", "program": "dft", "energy_above_hull_meV_per_atom": 9, "magnetic_order": "none"}, "notes_on_the_results": {"on_the_method": {"known_error": "We have no test on bands as narrow as its holes', whose masses depend strongly on the functional, and whose real carriers often hop as small polarons."}}, "run_times": {"this_property": ["r²SCAN+rVV10 single point with band energies, 6 runs (8 atoms, 32 k-points): from 4 s (bands at 46 k-points) to 15 s (bands at 270 k-points) on 16 vCPUs, summing to 50 s.", "BoltzTraP2, band interpolation and Boltzmann transport (8 atoms, 4 bands, 797 irreducible k-points): 19 s on 4 vCPUs (Intel Xeon).", "Together these used 15 vCPU-minutes."]}}